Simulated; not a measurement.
{"formula": "Ni2FePdO6", "space_group": "R3", "property": "phonon spectrum", "method": {"name": "harmonic phonons by finite displacements in r²SCAN+U", "program": "The DFT code for the forces and phonopy 4.13 for the dynamical matrices, with our own scripts for the force constants, their interpolation and the sums", "known_error": "In our tests on crystals that r²SCAN makes magnetic metals, the highest optical frequency at Γ, without any longitudinal shift, was typically 4% from the measured one and at worst 19% (12 crystals), but it gave a stable ferromagnet (hcp Co) a large imaginary mode in two programs. Those tests had phonopy's usual interpolation, and not this one, which hasn't been tested against measurement. It's least sure for the softest sound waves, which it can make too stiff or too soft, and so for the displacements, above all in layers, chains or molecules."}, "notes": ["The force constants are from frozen waves at 4 distinct wavevectors, on a superlattice that is at least 10 Å across.", "The electrons are smeared by 0.15 eV, which weakens any anomaly that comes from the Fermi surface.", "The sums over the modes are given whether or not the crystal survives to each temperature, and leave out anharmonicity, thermal expansion, the electrons' part and the spins' part.", "The forces are those of its calculated ferrimagnetic order at 0 K.", "The k-points can move a metal's low modes far: in our tests a denser mesh raised one by half in one metal, and made a large imaginary one real in another.", "An instability that the Fermi surface causes between the calculated wavevectors could be missed, as could a weak one to a uniform strain.", "The Debye temperature is that of a Debye spectrum with the same mean frequency, and can lie far from the usual one, which rests on the sound waves.", "Wavevectors q are in the reciprocal axes of the conventional cell.", "The remaining notes are on the crystal's structure and ground state.", "r²SCAN+U can choose the wrong magnetic order, or give one to a crystal that really has none."], "caution": "Some of these results are doubtful; see the notes after them.", "structure": {"cell": {"a": 5.042, "c": 13.654}, "sites": [["Ni", "3a", 0, 0, 0], ["Ni", "3a", 0, 0, 0.2986], ["Fe", "3a", 0, 0, 0.5023], ["Pd", "3a", 0, 0, 0.8018], ["O", "9b", 0.003, 0.305, 0.3977], ["O", "9b", 0.0286, 0.6658, 0.5649]], "relaxed_in": "r²SCAN+U (U = 2.4 eV on Ni and 2.5 eV on Fe)", "starting_structure": "a calculated one, made by putting other elements into a structure from the Materials Project or the Crystallography Open Database and relaxing it with the learned potential PET-OMat"}, "values": {"has_imaginary_modes": false, "highest_frequency_cm-1": 601, "optical_frequencies_at_gamma_cm-1": [184, 229, 229, 240, 240, 241, 281, 281, 307, 318, 318, 350, 358, 358, 420, 445, 445, 467, 511, 511, 533, 533, 540, 546, 576, 589, 589], "frequencies_at_zone_boundary_cm-1": {"q = (0, 0, 3/2)": [112, 112, 151, 151, 163, 196, 218, 244, 261, 261, 273, 273, 349, 349, 363, 363, 372, 390, 421, 452, 452, 507, 507, 510, 531, 531, 548, 576, 576, 582], "q = (1/2, 0, 1/2)": [123, 128, 130, 156, 182, 191, 234, 249, 253, 265, 268, 278, 299, 327, 346, 373, 395, 409, 426, 433, 477, 495, 505, 521, 523, 544, 551, 562, 578, 601], "q = (0, 1/2, 1)": [124, 139, 169, 174, 180, 195, 207, 208, 237, 253, 284, 301, 327, 332, 353, 368, 378, 400, 410, 447, 488, 516, 520, 528, 536, 542, 555, 564, 575, 594]}, "dispersion_cm-1": {"(ζ, 0, 0)": {"ζ = 0": [0, 0, 0, 184, 229, 229, 240, 240, 241, 281, 281, 307, 318, 318, 350, 358, 358, 420, 445, 445, 467, 511, 511, 533, 533, 540, 546, 576, 589, 589], "ζ = 3/4*": [102, 108, 157, 171, 183, 191, 218, 235, 247, 273, 274, 287, 327, 339, 348, 366, 385, 402, 424, 444, 473, 497, 514, 521, 531, 536, 550, 566, 575, 593], "ζ = 3/2": [124, 139, 169, 174, 180, 195, 207, 208, 237, 253, 284, 301, 327, 332, 353, 368, 378, 400, 410, 447, 488, 516, 520, 528, 536, 542, 555, 564, 575, 594]}, "(ζ, ζ, 0)": {"ζ = 0": [0, 0, 0, 184, 229, 229, 240, 240, 241, 281, 281, 307, 318, 318, 350, 358, 358, 420, 445, 445, 467, 511, 511, 533, 533, 540, 546, 576, 589, 589], "ζ = 1/3*": [133, 141, 147, 154, 177, 193, 207, 226, 266, 273, 279, 284, 308, 328, 347, 378, 390, 402, 421, 434, 478, 505, 513, 525, 536, 541, 548, 563, 576, 599], "ζ = 1/2": [124, 139, 169, 174, 180, 195, 207, 208, 237, 253, 284, 301, 327, 332, 353, 368, 378, 400, 410, 447, 488, 516, 520, 528, 536, 542, 555, 564, 575, 594]}, "(0, 0, ζ)": {"ζ = 0": [0, 0, 0, 184, 229, 229, 240, 240, 241, 281, 281, 307, 318, 318, 350, 358, 358, 420, 445, 445, 467, 511, 511, 533, 533, 540, 546, 576, 589, 589], "ζ = 3/4*": [65, 66, 111, 179, 192, 197, 228, 248, 251, 281, 283, 293, 330, 333, 357, 363, 368, 408, 440, 444, 454, 505, 512, 522, 529, 535, 550, 577, 579, 584], "ζ = 3/2": [112, 112, 151, 151, 163, 196, 218, 244, 261, 261, 273, 273, 349, 349, 363, 363, 372, 390, 421, 452, 452, 507, 507, 510, 531, 531, 548, 576, 576, 582]}}, "density_of_states": {"bin_width_cm-1": 40, "percent_of_modes": [0, 1, 3, 6, 9, 8, 8, 8, 8, 8, 7, 4, 8, 13, 10, 0]}, "mean_frequency_cm-1": 362, "mean_frequency_by_element_cm-1": {"Ni": 247, "Fe": 230, "Pd": 251, "O": 440}, "debye_temperature_of_the_mean_frequency_K": 694, "widest_gap_cm-1": 0, "zero_point_energy_meV_per_atom": 67.2, "vibrational_free_energy_meV_per_atom": {"50 K": 67, "100 K": 66, "200 K": 59, "298 K": 45, "600 K": -33, "1000 K": -194}, "vibrational_entropy_J_per_K_mol_atoms": {"50 K": 0.6, "100 K": 3.1, "200 K": 10.3, "298 K": 17.1, "600 K": 32.1, "1000 K": 44.3}, "isochoric_heat_capacity_J_per_K_mol_atoms": {"50 K": 1.6, "100 K": 6.3, "200 K": 14.7, "298 K": 19.1, "600 K": 23.2, "1000 K": 24.3}, "isochoric_specific_heat_at_298_K_J_per_g_K": 0.509, "mean_on_site_force_constant_N_per_m": {"Ni": 240, "Fe": 204, "Pd": 523, "O": 196}, "rms_displacement_along_one_axis_at_298_K_Å": {"Ni": 0.061, "Fe": 0.067, "Pd": 0.054, "O": 0.072}, "rms_displacement_along_one_axis_at_0_K_Å": {"Ni": 0.037, "Fe": 0.039, "Pd": 0.029, "O": 0.053}, "rms_displacement_by_axis_at_298_K_Å": {"Ni": {"c": 0.064, "perpendicular to c": 0.06}, "Fe": {"c": 0.069, "perpendicular to c": 0.065}, "Pd": {"c": 0.054, "perpendicular to c": 0.054}, "O": {"c": 0.075, "perpendicular to c": 0.07}}}, "ground_state": {"method": "r²SCAN+U", "program": "dft", "energy_above_hull_meV_per_atom": 55, "magnetic_order": "ferrimagnetic", "kind_of_order_is_decided_in_this_method": false}, "notes_on_the_results": {"notes": ["For the interpolation, each force constant is shared among its pair's periodic images, with weights that fall as the seventh power of their distance, and the shares are then adjusted to meet Born and Huang's conditions of rotational invariance and zero stress. That leaves the modes at the superlattice's own wavevectors as they were calculated.", "The zone's boundary is listed only where a wave doubles the cell. The softest mode there has 47% of its kinetic energy on Pd, 27% on Fe and 23% on O, and moves the atoms mostly perpendicular to c.", "The spectrum has no gap wider than 6 cm⁻¹.", "It's calculated as a metal, without LO–TO splitting, so if the real crystal has a gap, the top of each band of modes may be too low.", "The dispersion's lines are in the reciprocal axes of the conventional cell, and run from Γ up to the wave that doubles the primitive cell. A point with * is interpolated, which is least sure for the lowest branches, and can make a real mode imaginary, or an imaginary one real.", "The remaining notes are on the crystal's structure and ground state.", "The magnetic order is undecided, since the lowest states are too close to rank with confidence.", "Against the structure on which the magnetic orders were first compared, the lowest one's relaxation shifts atoms by up to 0.08 Å.", "The Fe ions lie on a symmetry axis and, by a rough count from the net moment, may have their d level partly filled, and no run started from a Jahn–Teller distortion that alternates from ion to ion. So r²SCAN+U could have missed a gap that needs such a distortion, or an order of the orbitals or charges.", "The crystal comes out as a metal with its U, which suits insulators: a U favours moments, and an order of charges or orbitals that would open a gap can be missed."]}, "run_times": {"this_property": ["r²SCAN+U single point, 93 runs (spin-polarised): from 13 s (10 atoms, 784 k-points) to 2.6 min (20 atoms, 392 k-points) on 16 vCPUs (AMD EPYC), summing to 2.2 h.", "phonopy, phonon spectrum and thermal properties from given force constants (10 atoms): 4 s on 4 vCPUs (AMD EPYC).", "phonopy, phonon spectrum and thermal properties from given force constants (10 atoms): 5 s on 1 vCPU (Intel Xeon).", "phonopy, phonon density of states from given force constants (10 atoms): 2 s on 1 vCPU (Intel Xeon).", "phonopy, phonon dispersion from given force constants (10 atoms): 1 s on 1 vCPU (Intel Xeon).", "Together these used 36 vCPU-hours."]}}